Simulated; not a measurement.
{"formula": "Hf3Ti2Cu3", "space_group": "Immm", "property": "plasma frequency and Fermi velocity", "method": {"name": "r²SCAN", "program": "The DFT code and BoltzTraP2 26.3.1", "known_error": "In our tests on 28 metals, its plasma frequencies missed the measured ones by 13% in the median and were mostly too high, most of all in the magnets Fe and FeSn, at 1.7 and 2.6 times the measured."}, "notes": ["BoltzTraP2 interpolated the bands from 4730 irreducible k-points. The sums over the Fermi surface are at 300 K, without spin–orbit coupling, averaged over magnetic domains. The plasma frequency is Drude's, unscreened. All electrons are taken to have one mean free path λ, which isn't calculated. Correlations that make electrons heavier are left out.", "These are the figures of the magnetic order that is given, and can change much with that order."], "caution": "The crystal's structure or ground state is in some doubt; see the notes after the results.", "values": {"plasma_frequency_eV": 2.3, "rms_fermi_velocity_1e5_m_per_s": 1.88, "resistivity_times_mean_free_path_1e-16_ohm_m2": 19.5, "lowest_plasma_frequency_eV": 2.02, "highest_plasma_frequency_eV": 2.57, "resistivity_times_mean_free_path_along_best_axis_1e-16_ohm_m2": 17.0, "resistivity_times_mean_free_path_along_worst_axis_1e-16_ohm_m2": 24.3}, "structure": {"cell": {"a": 3.128, "b": 4.562, "c": 18.889}, "sites": [["Hf", "2a", 0, 0, 0], ["Hf", "4j", 0.5, 0, 0.3737], ["Ti", "4i", 0, 0, 0.2395], ["Cu", "2c", 0.5, 0.5, 0], ["Cu", "4j", 0.5, 0, 0.1253]], "relaxed_in": "r²SCAN", "starting_structure": "a calculated one from the Alexandria database"}, "ground_state": {"method": "r²SCAN", "program": "dft", "energy_above_hull_meV_per_atom": 86, "magnetic_order": "antiferromagnetic"}, "notes_on_the_results": {"notes": ["The plasma frequency is 2.57 eV along a, 2.28 along b and 2.02 along c, with a root mean square of 2.30. On their own k-mesh, these sums have 0.97 states per eV and atom at the Fermi level.", "The resistivity times λ is 17.0 × 10⁻¹⁶ Ω m² along a, 18.4 along b and 24.3 along c, with a harmonic mean of 19.5.", "The remaining notes are on the crystal's structure and ground state.", "Only some starts reach its moments, and DFT often gives such a metal moments that the real one lacks, so this one's may not be real.", "In its magnetic order, a distortion strains the crystal by up to 0.8% and shifts atoms by up to 0.03 Å, which is averaged out in the structure that is given."]}, "run_times": {"this_property": ["r²SCAN single point with band energies, 26 runs (16 atoms, 392 k-points, spin-polarised): from 2.0 min (bands at 364 k-points) to 5.8 min (bands at 344 k-points) on 16 vCPUs, summing to 91 min.", "BoltzTraP2, band interpolation and Boltzmann transport, 4 runs (16 atoms): from 5 s (20 bands, 82 irreducible k-points) to 23 s (22 bands, 1,721 irreducible k-points) on 4 vCPUs (AMD EPYC), summing to 43 s.", "BoltzTraP2, band interpolation and Boltzmann transport (16 atoms, 22 bands, 4,730 irreducible k-points): 64 s on 32 vCPUs (Intel Xeon).", "Together these used 25 vCPU-hours."]}}